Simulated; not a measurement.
{"formula": "Sr2IrO5", "space_group": "Pnma", "property": "altermagnetism and spin splitting", "method": {"name": "r²SCAN", "program": "dft", "known_error": "Its classing of a given order agreed with a second analysis for all 137 antiferromagnets in our tests, so it is as sure as the calculated order and structure."}, "notes": ["These values belong to the calculated collinear order, which may well not be the real one, and another order would have others.", "In the calculated order, spins are opposed in all of the Ir–Ir pairs at 4.00 Å and in none at 5.49 Å. The real crystal's pattern can be another.", "The values leave out spin–orbit coupling.", "The remaining notes are on the crystal's structure and ground state.", "With spin–orbit coupling a gap in r²SCAN is usually too narrow, so it needn't be nearer the real one than the gap without.", "The magnetic orders were compared without spin–orbit coupling, which is strong on Ir, and can change which is lowest.", "r²SCAN can choose the wrong magnetic order, or give one to a crystal that really has none."], "caution": "The crystal's structure or ground state is in some doubt; see the notes after the results.", "structure": {"cell": {"a": 7.161, "b": 5.487, "c": 11.016}, "sites": [["Sr", "4c", 0.0199, 0.25, 0.2136], ["Sr", "4c", 0.3316, 0.25, 0.9184], ["Ir", "4c", 0.3205, 0.25, 0.5614], ["O", "4a", 0, 0, 0], ["O", "4c", 0.2139, 0.25, 0.3971], ["O", "4c", 0.4581, 0.25, 0.7069], ["O", "8d", 0.1623, 0.0014, 0.6127]], "relaxed_in": "r²SCAN", "starting_structure": "a calculated one from the Alexandria database"}, "values": {"is_altermagnet": false, "largest_spin_moment_within_a_sphere_μB": 1.03, "best_other_order_less_best_altermagnet_meV_per_magnetic_atom": -48}, "ground_state": {"method": "r²SCAN", "program": "dft", "energy_above_hull_meV_per_atom": 2, "magnetic_order": "antiferromagnetic"}, "notes_on_the_results": {"notes": ["It isn't an altermagnet, since an inversion takes one spin's atoms to the other's, which makes the two spins' bands the same at every k-point. Of the orders that were searched, the best altermagnet lies 48 meV per Ir higher. That compares the best order of each sort on the structure and k-points of the search's rougher runs, and so leaves out what each gains by relaxing.", "The remaining notes are on the crystal's structure and ground state.", "The ground state's band edges weren't searched for again with spin–orbit coupling, so its gap with that may be too wide.", "Without a U, the gap in r²SCAN of a compound with moments on an open d shell can be several times too narrow."]}}